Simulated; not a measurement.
{"formula": "Sr4AlSb4", "space_group": "P4_2/nmc", "property": "Mössbauer parameters", "of": {"nucleus": "121Sb"}, "method": {"name": "r²SCAN+rVV10", "program": "dft", "known_error": "In our tests its isomer shifts missed 16 measured ones by 0.5 mm/s on average, and its quadrupole couplings missed 83 measured ones of various elements, three of them Sb's, by 10% in the median."}, "notes": ["The parameters are for atoms at rest. Velocities are for the γ ray of 37.13 keV. The coupling is eQVzz, for the ground level's tabulated quadrupole moment Q of −543 mb (Stone, IAEA, INDC(NDS)-0833, 2021).", "The isomer shift is against InSb, from the density at the nucleus by a straight line that is fitted to the measured shifts of 16 sites. In our tests that line put InSb itself at +0.47 mm/s, and not at zero. How well it ranks similar crystals hasn't been tested.", "Spin–orbit coupling is left out, which can move the gradients at and beside Sb. In our tests it moved some heavy elements' by next to nothing, and Bi's in Bi₂Se₃ by over half."], "values": {"sites": {"Sb": {"isomer_shift_mm_per_s": 0.94, "quadrupole_coupling_mm_per_s": -6.1, "Vzz_1e21_V_per_m2": 13.9, "asymmetry": 0.34, "Vzz_axis": "towards a neighbouring Al"}}}, "structure": {"origin_choice": 2, "cell": {"a": 9.521, "c": 6.893}, "sites": [["Sr", "8g", 0.25, 0.0157, 0.5538], ["Al", "2a", 0.75, 0.25, 0.75], ["Sb", "8g", 0.25, 0.5134, 0.039]], "relaxed_in": "r²SCAN+rVV10", "starting_structure": "a calculated one from the Alexandria database"}, "ground_state": {"method": "r²SCAN+rVV10", "program": "dft", "energy_above_hull_meV_per_atom": 47, "magnetic_order": "none"}, "notes_on_the_results": {"notes": ["By Löwdin's projections, Sb's valence shell holds 1.48 s and 3.87 p electrons, of which the p orbital along the axis of Vzz holds 1.14 electrons, and the two across it 1.36 each on average. These counts move charge from anions to cations, so they compare only between sites with like neighbours, and to about 0.03 electron. In our tests such counts followed large changes of a gradient, but not always those of about 10%. In a few test crystals an s electron was worth about −19 mm/s of shift, and a p electron +1."]}, "run_times": {"this_property": ["r²SCAN+rVV10 single point with electric field gradients, 2 runs (18 atoms): 12 s (144 k-points) and 27 s (300 k-points) on 16 vCPUs.", "r²SCAN+rVV10 single point (18 atoms, 144 k-points): 25 s on 16 vCPUs (Intel Xeon).", "Together these used 17 vCPU-minutes."]}}